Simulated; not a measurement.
{"material": "amorphous Ni₆₆Si₃₄", "family": "amorphous metals", "design": {"base": "Ni", "second": "Si", "second_percent": 34, "third": null, "third_percent": 0, "fourth": null, "fourth_percent": 0}, "nominal_atomic_percent": {"Ni": 66.0, "Si": 34.0}, "method": "One cell of this glass, which learned potentials quenched from the melt and DFT then relaxed. One cell's values scatter about the glass's. So fast a quench leaves more disorder than a real glass has, and the composition may really crystallise or unmix. VASP then calculated the cells in r²SCAN at one k-point, without spin. A cell counts as relaxed if no force is over 0.15 eV/Å. For the moduli, our DFT code relaxed the atoms of this cell further, to a tolerance of 0.01 eV/Å, in r²SCAN at one k-point, at VASP's volume and with spin treated as in VASP. No atom moved by more than 0.03 Å. Our DFT code then relaxed the atoms again under each of six strains, at ±1%. A cell gives no moduli if an atom then moves by over 0.15 Å. One k-point is coarse for a metal, so a finer mesh could move the moduli either way. The moduli are Voigt's averages, an upper bound. Neighbours are counted within the mean of their solid-angle shells, and their means are over the atoms. The mean bond length averages each kind of bond's median. The formation energy is from the elements' crystals and molecules, whose runs had their own cutoff and k-meshes, with no correction.", "check_against_measurements": {"summary": "Against measurements on amorphous metals, this method's mean error, and its root-mean-square error in a change, were: density 3% high and 9% (31 cases); Young's modulus 9% low and 17% (58 cases, and 2 with no value). Over amorphous materials of all sorts, they were 1% high and 2% for 50 bond lengths, and 1% high and 13% for 53 coordination numbers. No formation energy or thermal conductivity was compared. Magnetisations were compared almost only for alloys rich in Fe, Co and Ni. The spins start parallel, so a dilute alloy can keep a moment here and really be no ferromagnet, as Co₄₅Y₅₅ did, with 0.12 T. Moduli for which DFT relaxed the atoms under strain, as here, weren't compared with measurements. In those that were, a learned potential proposed how the atoms shift, which relaxes them less fully, and so gives stiffer values. So this record's method is probably further below measured moduli, on average, than that comparison shows.", "properties": {"density": {"bar": "missed, with an error in a change of 9%, against a bar of 5.5% and 80% for predicting no change", "least_change_taken_as_resolved": "10%"}, "Young's modulus": {"bar": "unchecked", "least_change_taken_as_resolved": "22%"}}}, "atoms_in_the_cell": {"Ni": 66, "Si": 34}, "density_g_per_cm3": 7.284, "youngs_modulus_gpa": 133.456, "mean_coordination": 11.76, "mean_bond_length_angstrom": 2.476, "formation_energy_ev_per_atom": -0.409, "bulk_modulus_gpa": 198.897, "shear_modulus_gpa": 48.069, "failures": [], "structure_from_the_learned_potential": {"cubic_cell_side_angstrom": 10.317, "positions_angstrom": {"Ni": [[1.63, 9.909, 4.232], [8.811, 2.334, 5.369], [6.859, 1.116, 6.712], [6.988, 3.792, 1.337], [2.127, 3.106, 0.891], [2.277, 3.859, 7.884], [4.319, 8.695, 1.336], [2.761, 9.774, 9.939], [5.465, 9.292, 7.482], [4.442, 3.963, 1.119], [9.445, 9.024, 9.588], [8.355, 6.723, 9.125], [9.643, 8.987, 5.148], [6.57, 5.647, 4.799], [7.689, 9.066, 6.667], [4.936, 3.815, 4.721], [0.212, 2.656, 7.258], [4.588, 3.064, 7.253], [9.983, 2.43, 1.299], [3.741, 1.354, 4.128], [6.356, 6.116, 2.256], [0.051, 4.788, 1.191], [8.583, 7.862, 1.412], [7.086, 0.706, 8.938], [9.73, 1.463, 9.378], [10.002, 0.973, 3.541], [4.02, 7.675, 9.179], [8.343, 6.78, 6.432], [4.894, 7.534, 4.054], [2.481, 1.241, 6.648], [0.689, 6.828, 6.208], [8.711, 3.932, 9.673], [8.008, 9.776, 3.024], [8.604, 5.399, 3.026], [0.852, 5.165, 3.825], [0.974, 2.767, 4.778], [2.965, 3.592, 3.302], [4.118, 6.291, 0.973], [6.863, 3.604, 6.301], [5.577, 1.733, 0.437], [4.063, 7.311, 6.661], [5.62, 0.263, 2.507], [7.213, 9.875, 0.704], [1.32, 9.24, 6.57], [10.285, 5.322, 8.156], [9.532, 0.078, 1.24], [6.363, 3.351, 8.968], [4.261, 5.104, 8.773], [6.277, 7.551, 0.181], [7.62, 7.671, 4.124], [3.714, 9.519, 5.58], [2.784, 7.226, 2.913], [0.535, 7.001, 2.099], [6.005, 9.65, 4.76], [1.39, 7.857, 8.698], [7.908, 1.873, 2.667], [9.091, 4.739, 5.458], [2.031, 1.752, 9.037], [6.274, 1.758, 4.469], [1.925, 5.536, 9.89], [2.998, 5.592, 5.15], [9.276, 0.362, 7.28], [1.776, 9.4, 1.891], [4.386, 0.968, 8.483], [3.437, 0.972, 1.548], [6.155, 6.688, 8.065]], "Si": [[5.063, 5.204, 6.574], [7.271, 3.724, 3.925], [3.221, 9.351, 7.795], [0.952, 4.586, 6.135], [3.946, 2.936, 9.497], [9.691, 3.404, 3.28], [3.726, 9.511, 3.303], [6.19, 7.635, 5.93], [6.369, 8.386, 2.36], [9.693, 8.234, 7.487], [5.191, 9.819, 9.941], [0.407, 0.839, 5.71], [10.291, 6.853, 10.217], [4.414, 5.455, 3.197], [2.348, 7.669, 0.551], [2.459, 6.097, 7.663], [5.177, 2.508, 2.62], [0.864, 10.191, 8.554], [4.781, 1.091, 6.149], [0.61, 3.514, 9.552], [7.89, 4.985, 7.718], [1.21, 0.866, 0.576], [10.125, 8.966, 2.906], [5.96, 5.337, 10.2], [8.049, 0.313, 5.004], [3.014, 3.212, 5.644], [7.277, 8.747, 8.885], [2.227, 5.211, 1.88], [2.379, 7.791, 5.036], [9.695, 6.826, 4.335], [7.893, 1.855, 0.399], [8.271, 2.471, 7.8], [8.229, 5.678, 0.851], [1.707, 1.718, 2.841]]}}, "structure_relaxed_by_dft": {"cubic_cell_side_angstrom": 10.325, "positions_angstrom": {"Ni": [[1.665, 9.978, 4.257], [8.823, 2.328, 5.386], [6.844, 1.103, 6.73], [7.008, 3.766, 1.315], [2.112, 3.096, 0.904], [2.279, 3.806, 7.906], [4.381, 8.686, 1.323], [2.746, 9.786, 9.964], [5.459, 9.369, 7.491], [4.405, 3.941, 1.224], [9.428, 9.032, 9.602], [8.433, 6.78, 9.069], [9.644, 8.985, 5.158], [6.568, 5.666, 4.782], [7.68, 9.032, 6.702], [4.94, 3.833, 4.697], [0.184, 2.657, 7.308], [4.606, 3.087, 7.253], [9.998, 2.448, 1.296], [3.755, 1.348, 4.125], [6.376, 6.082, 2.305], [0.028, 4.827, 1.117], [8.6, 7.853, 1.409], [7.064, 0.716, 8.976], [9.726, 1.444, 9.396], [10.034, 0.963, 3.566], [4.141, 7.793, 9.22], [8.373, 6.771, 6.417], [4.877, 7.549, 4.052], [2.485, 1.229, 6.684], [0.717, 6.828, 6.16], [8.713, 3.926, 9.666], [8.025, 9.768, 3.022], [8.663, 5.37, 2.955], [0.833, 5.155, 3.812], [0.993, 2.73, 4.841], [2.936, 3.611, 3.336], [4.108, 6.278, 0.949], [6.878, 3.634, 6.292], [5.575, 1.8, 0.397], [3.985, 7.316, 6.716], [5.656, 0.26, 2.456], [7.208, 9.805, 0.696], [1.36, 9.21, 6.551], [10.295, 5.296, 8.121], [9.511, 0.09, 1.241], [6.377, 3.421, 8.92], [4.278, 5.197, 8.687], [6.35, 7.431, 0.19], [7.598, 7.702, 4.181], [3.743, 9.499, 5.577], [2.794, 7.196, 2.88], [0.515, 7.002, 2.116], [6.014, 9.689, 4.759], [1.425, 7.874, 8.684], [7.939, 1.903, 2.727], [9.146, 4.746, 5.449], [2.013, 1.739, 9.084], [6.278, 1.776, 4.486], [1.938, 5.539, 9.888], [2.958, 5.616, 5.112], [9.243, 0.35, 7.31], [1.804, 9.371, 1.929], [4.318, 1.021, 8.521], [3.439, 0.996, 1.549], [6.192, 6.687, 8.035]], "Si": [[5.06, 5.227, 6.516], [7.299, 3.748, 3.949], [3.217, 9.392, 7.814], [0.976, 4.571, 6.138], [3.933, 3.038, 9.515], [9.739, 3.368, 3.309], [3.76, 9.533, 3.289], [6.125, 7.665, 5.938], [6.397, 8.357, 2.375], [9.734, 8.234, 7.473], [5.164, 9.916, 9.987], [0.373, 0.805, 5.759], [0.011, 6.896, 10.237], [4.404, 5.467, 3.195], [2.378, 7.671, 0.537], [2.397, 6.05, 7.67], [5.216, 2.479, 2.641], [0.849, 10.195, 8.537], [4.768, 1.091, 6.162], [0.603, 3.522, 9.569], [7.926, 4.996, 7.721], [1.199, 0.835, 0.618], [10.141, 8.978, 2.909], [5.88, 5.242, 10.266], [8.054, 0.306, 5.015], [3.042, 3.199, 5.646], [7.22, 8.748, 8.922], [2.208, 5.201, 1.867], [2.378, 7.821, 4.959], [9.666, 6.826, 4.312], [7.908, 1.814, 0.447], [8.26, 2.47, 7.801], [8.182, 5.703, 0.777], [1.725, 1.731, 2.862]]}}, "run_times": ["tight r²SCAN relaxation in our DFT code, 5 runs (100 atoms): 18 to 70 s each on 16 vCPUs (AMD EPYC, Intel Xeon).", "r²SCAN relaxations in our DFT code at a strain of each sign, 19 runs (100 atoms): 31 to 76 s each on 16 vCPUs (AMD EPYC, Intel Xeon)."]}